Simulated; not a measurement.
{"formula": "Cd(CH4N2S)2(SCN)2·2H2O", "space_group": "P-1", "property": "electric field gradients and quadrupole couplings", "method": {"name": "r²SCAN+rVV10", "program": "dft", "known_error": "In our tests on 74 crystals, 83 quadrupole couplings of various elements lay typically 10% from the measured ones, and within 25% four times in five, though small ones can be far off."}, "notes": ["The gradients are for atoms at rest. Vzz is the tensor's principal value of largest size. A coupling is the size of eQVzz/h, for the isotope's tabulated quadrupole moment Q (Stone, IAEA, INDC(NDS)-0833, 2021). A site's number counts its element's sites in the structure's order.", "Our tests had no ²H, and no ¹⁴N in a molecule. Where water or a CH₃, NH₃ or NH₄ group turns, a measured coupling is an average, and can be far smaller.", "The remaining notes are on the crystal's structure and ground state.", "The gap in r²SCAN+rVV10 is typically 20 to 30% too narrow, by our tests."], "caution": "Some of these results are doubtful; see the notes after them.", "structure": {"cell": {"a": 5.76, "b": 7.15, "c": 8.66, "alpha": 75.14, "beta": 77.95, "gamma": 89.74}, "sites": [["Cd", "1a", 0, 0, 0], ["C", "2i", 0.0767, 0.2039, 0.5646], ["C", "2i", 0.4949, 0.2272, 0.0258], ["O", "2i", 0.3088, 0.5721, 0.6831], ["N", "2i", 0.1527, 0.8458, 0.4002], ["N", "2i", 0.1701, 0.3281, 0.4224], ["N", "2i", 0.3062, 0.1471, 0.0765], ["H", "2i", 0.0651, 0.3797, 0.3423], ["H", "2i", 0.2255, 0.9452, 0.2947], ["H", "2i", 0.2567, 0.7861, 0.4793], ["H", "2i", 0.2858, 0.593, 0.7922], ["H", "2i", 0.3061, 0.4312, 0.6999], ["H", "2i", 0.3475, 0.3639, 0.39], ["S", "2i", 0.2424, 0.6621, 0.0414], ["S", "2i", 0.2591, 0.1133, 0.6981]], "relaxed_in": "r²SCAN+rVV10", "starting_structure": "a measured one from the Crystallography Open Database"}, "values": {"sites": {"Cd": {"Vzz_1e21_V_per_m2": 5.97, "asymmetry": 0.98}, "C1": {"Vzz_1e21_V_per_m2": 3.07, "asymmetry": 0.11}, "C2": {"Vzz_1e21_V_per_m2": -3.32, "asymmetry": 0.1}, "O": {"Vzz_1e21_V_per_m2": -13.6, "asymmetry": 0.85, "isotope": "17O", "quadrupole_coupling_size_MHz": 8.39, "highest_NQR_line_MHz": 2.28}, "N1": {"Vzz_1e21_V_per_m2": -7.01, "asymmetry": 0.36, "Vzz_axis": "at 90° to the line to its nearest atom, an H", "isotope": "14N", "quadrupole_coupling_size_MHz": 3.46, "highest_NQR_line_MHz": 2.91}, "N2": {"Vzz_1e21_V_per_m2": -7.25, "asymmetry": 0.36, "Vzz_axis": "at 89° to the line to its nearest atom, an H", "isotope": "14N", "quadrupole_coupling_size_MHz": 3.58, "highest_NQR_line_MHz": 3.01}, "N3": {"Vzz_1e21_V_per_m2": -3.72, "asymmetry": 0.06, "Vzz_axis": "towards a neighbouring C", "isotope": "14N", "quadrupole_coupling_size_MHz": 1.84, "highest_NQR_line_MHz": 1.41}, "H1": {"Vzz_1e21_V_per_m2": 3.5, "asymmetry": 0.17, "isotope": "2H", "quadrupole_coupling_size_MHz": 0.242, "highest_NQR_line_MHz": 0.191}, "H2": {"Vzz_1e21_V_per_m2": 3.37, "asymmetry": 0.18, "isotope": "2H", "quadrupole_coupling_size_MHz": 0.233, "highest_NQR_line_MHz": 0.185}, "H3": {"Vzz_1e21_V_per_m2": 3.39, "asymmetry": 0.16, "isotope": "2H", "quadrupole_coupling_size_MHz": 0.234, "highest_NQR_line_MHz": 0.185}, "H4": {"Vzz_1e21_V_per_m2": 3.79, "asymmetry": 0.1, "isotope": "2H", "quadrupole_coupling_size_MHz": 0.262, "highest_NQR_line_MHz": 0.203}, "H5": {"Vzz_1e21_V_per_m2": 3.61, "asymmetry": 0.12, "isotope": "2H", "quadrupole_coupling_size_MHz": 0.249, "highest_NQR_line_MHz": 0.194}, "H6": {"Vzz_1e21_V_per_m2": 3.18, "asymmetry": 0.18, "isotope": "2H", "quadrupole_coupling_size_MHz": 0.22, "highest_NQR_line_MHz": 0.175}, "S1": {"Vzz_1e21_V_per_m2": 20.9, "asymmetry": 0.16, "isotope": "33S", "quadrupole_coupling_size_MHz": 35.0, "highest_NQR_line_MHz": 17.6}, "S2": {"Vzz_1e21_V_per_m2": 20.9, "asymmetry": 0.21, "isotope": "33S", "quadrupole_coupling_size_MHz": 35.1, "highest_NQR_line_MHz": 17.7}}}, "ground_state": {"method": "r²SCAN+rVV10", "program": "dft", "energy_above_hull_meV_per_atom": 88, "magnetic_order": "none"}, "notes_on_the_results": {"notes": ["By Löwdin's projections, N1's p orbital along the axis of Vzz holds 1.63 electrons, and the two across it 1.29 each on average; N2's p orbital along the axis of Vzz holds 1.64 electrons, and the two across it 1.29 each on average; N3's p orbital along the axis of Vzz holds 1.45 electrons, and the two across it 1.25 each on average. These counts move charge from anions to cations, so they compare only between sites with like neighbours, and to about 0.03 electron. In our tests such counts followed large changes of a gradient, but not always those of about 10%.", "Where the asymmetry is near 1, Vzz's sign and axis say little.", "The remaining notes are on the crystal's structure and ground state.", "Its volume ends 5% smaller than in the measured structure from which it began. The calculation leaves out thermal and zero-point expansion."]}, "run_times": {"this_property": ["r²SCAN+rVV10 single point with electric field gradients (29 atoms, 128 k-points): 12 s on 16 vCPUs (AMD EPYC).", "r²SCAN+rVV10 single point (29 atoms, 128 k-points): 21 s on 16 vCPUs (AMD EPYC).", "Together these used 8.8 vCPU-minutes."]}}